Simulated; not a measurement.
{"formula": "Cr3Pt5", "space_group": "Cmmm", "property": "magnetic moments under pressure", "method": {"name": "r²SCAN, from cells of slightly less and more volume with the shape and atoms relaxed, at 0 K", "program": "dft", "known_error": "In our tests of r²SCAN on three strongly magnetic metals, the net moment's fall with pressure was within 12% of the measured one in two of them, but three times too small in YFe₂, and in 29 crystals whose d ln m/d ln V was 1 or more, another meta-GGA found no magnetic order in half, and typically differed by a factor of two in the rest."}, "notes": ["r²SCAN can give V, Cr or Mn moments that are too large, or that the real metal lacks, and may then make it far too soft. In one test, on ten metals in which a third or more of the atoms were of those elements and had at least 1 μB, three bulk moduli were 24 to 43% below the measured ones, and the rest within 18%.", "The values leave out spin–orbit coupling.", "The remaining notes are on the crystal's structure and ground state.", "r²SCAN puts the magnetic metals Cr, Fe and Co too low in energy beside many of their compounds, so one that has been made can seem unstable, most of all where that element is among its competing phases.", "r²SCAN can give a metal moments that are too large, or that the real one lacks, and can choose the wrong order.", "r²SCAN's large moments on Cr made several metals' volumes over 5% too large in our tests."], "structure": {"cell": {"a": 7.766, "b": 7.704, "c": 3.902}, "sites": [["Cr", "2a", 0, 0, 0], ["Cr", "4h", 0.2548, 0, 0.5], ["Pt", "2b", 0.5, 0, 0], ["Pt", "4e", 0.25, 0.25, 0], ["Pt", "4j", 0, 0.2399, 0.5]], "relaxed_in": "r²SCAN", "starting_structure": "a calculated one from the Alexandria database"}, "values": {"log_moment_slope_with_log_volume": 0.82, "hydrostatic_bulk_modulus_GPa": 213}, "ground_state": {"method": "r²SCAN", "program": "dft", "energy_above_hull_meV_per_atom": 27, "magnetic_order": "ferrimagnetic"}, "notes_on_the_results": {"notes": ["With 2% less and more volume (steps of 0.02 in ln V), and the shape and atoms relaxed, in the same magnetic order, the pressure changes by +4.48 and −4.03 GPa, which is a bulk modulus of 213 GPa. Each 1% of volume changes a by 0.34%, b by 0.29% and c by 0.37%.", "The integral of the spin density's size, which is 1.34 μB per atom, changes by −1.66% when squeezed and by +1.62% when stretched, so d ln m/d ln V is 0.82. The net moment changes by −0.025 and +0.025 μB per formula unit."]}, "run_times": {"this_property": ["r²SCAN relaxation in a fixed cell, 6 runs (8 atoms, 800 k-points, spin-polarised): from 16 s (1 step) to 28 s (3 steps) on 16 vCPUs, summing to 2.2 min."]}}